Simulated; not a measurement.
{"formula": "RbCeTeSe", "space_group": "R3m", "property": "band gap", "method": {"name": "HSE06, without phonons or spin–orbit coupling", "program": "dft", "known_error": "We have no test on such magnets, and in our tests on 44 magnetic insulators of 3d metals HSE06 missed the measured gap by 0.7 eV on average."}, "notes": ["Whether the gap is direct is judged in the zone of the magnetic cell, which is twice as large as the crystal's primitive cell and folds its bands.", "Spin–orbit coupling, which is left out, splits a partly filled f shell, and may change this gap markedly.", "The remaining notes are on the crystal's structure and ground state.", "r²SCAN leaves the 4f electron of trivalent Ce at the Fermi level, which can make an insulator a metal. A partly filled 4f shell has several states in r²SCAN, and a calculation can end in one that is up to 0.1 eV per atom above the lowest.", "r²SCAN+rVV10 can choose the wrong magnetic order, or give one to a crystal that really has none."], "caution": "The crystal's structure or ground state is in some doubt; see the notes after the results.", "values": {"band_gap_eV": 2.41, "gap_type": "direct", "least_direct_gap_eV": 2.41, "band_gap_with_spin_orbit_eV": null}, "structure": {"cell": {"a": 4.523, "c": 24.492}, "sites": [["Rb", "3a", 0, 0, 0], ["Ce", "3a", 0, 0, 0.49], ["Te", "3a", 0, 0, 0.2319], ["Se", "3a", 0, 0, 0.7616]], "relaxed_in": "r²SCAN+rVV10", "starting_structure": "a calculated one from the Open Quantum Materials Database"}, "ground_state": {"method": "r²SCAN+rVV10", "program": "dft", "energy_above_hull_meV_per_atom": 11, "band_gap_eV": 0.99, "band_gap_with_spin_orbit_eV": 0.92, "magnetic_order": "antiferromagnetic", "kind_of_order_is_decided_in_this_method": false}, "notes_on_the_results": {"notes": ["HSE06 with spin–orbit coupling isn't set up here for magnets. The change that the coupling makes in r²SCAN+rVV10 would leave a gap of 2.33 eV, but what it does to this partly filled shell there needn't hold in HSE06.", "The remaining notes are on the crystal's structure and ground state.", "The magnetic order is undecided, since the lowest states are too close to rank with confidence."]}, "run_times": {"this_property": ["HSE06 single point with band energies (8 atoms, 45 k-points, bands at 9 k-points, spin-polarised): 13 min on 16 vCPUs (Intel Xeon)."]}}